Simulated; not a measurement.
{"formula": "BaTa2O6", "space_group": "P-31m", "property": "point defect", "of": {"defect": "O vacancy"}, "method": {"name": "r²SCAN supercell at one k-point, searched from several starting structures in PBEsol, corrected for its size, and set against HSE06's band edges", "program": "VASP 6.6.1, with our DFT code for the band edges and the permittivity, and pydefect 0.10.1 for the correction", "known_error": "Seven anion vacancies' levels were 0.6 eV from measured ones on average; formation energies were 0.5 eV off for Schottky and Frenkel pairs, nearly all in halides, and a like calculation of neutral oxygen vacancies was 0.8 eV off."}, "notes": ["Charges from +2 to −2 were calculated, in a supercell of 72 atoms whose images lie 10.7 Å apart. There, at one mean-value k-point, away from Γ, VASP relaxed eleven defect structures with PBEsol, and then, with r²SCAN, the best at each charge that the defect held. A relaxation stops, often at its first step in the second functional, once it is predicted to gain under 4 meV more in the first or 8 meV in the second, and that gain is counted. One that runs out of steps may have up to 50 meV left. The size correction (after Kumagai and Oba) uses a static permittivity of 9.5 to 18.3 by axis.", "The remaining notes are on the crystal's structure and ground state.", "In a wide-gap oxide of Ti, V, Nb, Ta, Mo or W, the gap in r²SCAN is typically 0 to 15% below the measured edge of absorption, by our tests."], "structure": {"cell": {"a": 5.351, "c": 5.679}, "sites": [["Ba", "1a", 0, 0, 0], ["Ta", "2d", "1/3", "2/3", 0.5], ["O", "6k", 0.3953, 0, 0.303]], "relaxed_in": "r²SCAN", "starting_structure": "a calculated one from the Alexandria database"}, "values": {"host_band_gap_eV": 5.93, "stable_charges": [2, 1, 0, -1, -2], "transition_levels": [{"charges": "+2/+1", "above_valence_band_eV": 3.67, "below_conduction_band_eV": 2.26}, {"charges": "+1/0", "above_valence_band_eV": 3.77, "below_conduction_band_eV": 2.16}, {"charges": "0/-1", "above_valence_band_eV": 4.81, "below_conduction_band_eV": 1.12}, {"charges": "-1/-2", "above_valence_band_eV": 5.4, "below_conduction_band_eV": 0.53}], "formation_energy_with_fermi_level_at_valence_band_top_eV": {"+2": -5.52, "+1": -1.85, "0": 1.92, "-1": 6.73, "-2": 12.13}, "formation_energy_with_fermi_level_in_mid_gap_eV": 0.41, "growth_for_these_energies": {"favours_the_defect": "most", "chemical_potentials_from_elements_at_0_K_eV": {"O": -4.22}, "in_equilibrium_with": ["solid Ba₃Ta₅O₁₅ from the Materials Project", "solid Ba₂Ta₁₅O₃₂ from the Materials Project"]}, "opposite_growth": {"chemical_potentials_from_elements_at_0_K_eV": {"O": -1.1}, "in_equilibrium_with": ["O₂ gas at 1000 K and 1 bar"], "adds_to_formation_energy_eV": 3.12}, "unpaired_electrons": {"+2": 0, "+1": 1, "0": 0, "-1": 1, "-2": 0}, "capture_of_a_carrier": {"charge_before": 1, "captures": "hole", "zero_phonon_line_eV": 3.67, "relaxation_energy_eV": 1.72, "mean_phonon_energy_meV": 45, "huang_rhys_factor": 37.8, "classical_barrier_to_nonradiative_capture_eV": 0.56, "emission_peak_if_radiative_eV": 1.96, "emission_width_at_300_K_eV": 0.78}}, "ground_state": {"method": "r²SCAN", "program": "our DFT code", "energy_above_hull_meV_per_atom": 17, "magnetic_order": "none"}, "notes_on_the_results": {"notes": ["Aligned by the mean electrostatic potential, HSE06's valence-band top lies 0.71 eV below r²SCAN's, and its conduction-band bottom 0.39 eV above r²SCAN's, whose gap is 4.84 eV with the supercell's settings. These values leave out spin–orbit coupling, which narrows the ground state's gap by 0.05 eV. Unless it is said below, a deep level stays put while those edges move, so its depth changes by that edge's shift.", "At a charge of +2, its 2 nearest Ta (at first 1.99 Å away) move about 0.35 Å outwards. At a charge of +1, with one unpaired electron and 58% of the atoms' spin on two Ta, its 2 nearest Ta (at first 1.99 Å away) move about 0.15 Å outwards. At a charge of 0, its 2 nearest Ta (at first 1.99 Å away) move by under 0.05 Å on average. At a charge of −1, with one unpaired electron and 74% of the atoms' spin on two Ta, its 2 nearest Ta (at first 1.99 Å away) move about 0.15 Å inwards. At a charge of −2, its 2 nearest Ta (at first 1.99 Å away) move about 0.15 Å inwards.", "At a charge of +1 the defect can capture a hole from the valence-band top, which frees 3.67 eV. The atoms then move, by 5.9 amu^½ Å in mass-weighted distance, and give 1.72 eV to phonons, so the emission peaks at 1.96 eV. Of that relaxation, 0.42 eV is the correction for the cell's size, mostly for the ions' polarisation beyond it. The motion and its forces are only those within the cell. By the forces that set off that motion, the phonons' mean energy is 45 meV, and so the Huang–Rhys factor is 38. That makes the band 0.66 eV wide at half its height in the cold, and 0.78 eV at 300 K. The two states' parabolas cross 0.56 eV up, which is the classical barrier to capture without light. Any error in HSE06's gap passes into these energies. Stiff modes rule the phonons' mean energy, so the Huang–Rhys factor is a lower bound. The hole is taken from its band's edge, though by this method it first traps itself in this crystal, by 0.75 eV, which would lower the zero-phonon line by as much. In our tests in GaN, this method's emission peaks were 0.15 to 0.9 eV too low.", "O₂ is taken as no richer than at 1000 K and 1 bar, and all else is at 0 K. With the Fermi level less than 2.76 eV above the valence-band top its energy is below zero, so it would form until it had pushed the Fermi level back.", "By this method, the last electron at a charge of −1 and −2 is bound hardly more deeply, if at all, than one that traps itself in the perfect crystal, which gains 0.99 eV with its self-interaction avoided. So it may belong or pass to the host, and those charges may not be stable. The charge +1 is stable by only 0.05 eV, which is within this method's error, so it may not be stable at all. In such a compound of Ta, HSE06's gap may be too wide as well as too narrow, and the levels' depths err with it. The edges' error also passes into the formation energies of charged states, and of those with a shallow or localised carrier.", "The remaining notes are on the crystal's structure and ground state.", "The crystal lies 17 meV per atom above another structure of this formula, one built by analogy with a form of BaNb₂O₆, in space group Pbam."]}, "run_times": {"this_property": ["Our DFT code, r²SCAN single point (9 atoms, 81 k-points): 4 s on 4 vCPUs (AMD EPYC 9R45).", "Our DFT code, HSE06 single point with band energies (9 atoms, 4×4×4 k-mesh, bands at 5 k-points): 67 s on 16 vCPUs (Intel Xeon).", "Our DFT code, r²SCAN single point with band energies (9 atoms, 180 k-points, bands at 4 k-points): 8 s on 4 vCPUs (Intel Xeon 6975P-C).", "Our DFT code, r²SCAN DFPT Γ-point phonons, permittivity and Born charges with their ground state (9 atoms, 81 k-points, further k-points of its own for the field's response): 13 s on 16 vCPUs (AMD EPYC).", "pydefect, finite-size charge corrections, 15 runs: 2 to 6 s each on 4 vCPUs, summing to 51 s.", "Its runs, timed or not, include those on the perfect crystal, and any on an element, but not those behind its hull of competing phases."]}}